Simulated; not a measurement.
{"formula": "La3NiZn", "space_group": "C2/m", "property": "electric field gradients and quadrupole couplings", "method": {"name": "r²SCAN", "program": "our DFT code", "known_error": "In our tests on 74 crystals, 83 quadrupole couplings of various elements lay typically 10% from the measured ones, and within 25% four times in five, though small ones can be far off."}, "notes": ["The gradients are for atoms at rest. Vzz is the tensor's principal value of largest size. A coupling is the size of eQVzz/h, for the isotope's tabulated quadrupole moment Q (Stone, IAEA, INDC(NDS)-0833, 2021). A site's number counts its element's sites in the structure's order.", "The gradient at Ni is less sure than the known error says. In our repeats of gradients over 0.3 × 10²¹ V/m² that passed our other checks, our DFT code's and VASP's sizes differed by over a quarter at 17 of 48 sites of Ni and 12 of 44 of Ir, against 4% of all others."], "caution": "Some of these results are doubtful; see the notes after them.", "structure": {"cell": {"a": 9.171, "b": 6.765, "c": 9.684, "beta": 119.93}, "sites": [["La", "4i", 0.1009, 0, 0.3161], ["La", "4i", 0.3003, 0, 0.6972], ["La", "4i", 0.2733, 0, 0.0863], ["Ni", "4g", 0, 0.3007, 0], ["Zn", "4h", 0, 0.3184, 0.5]], "relaxed_in": "r²SCAN", "starting_structure": "a calculated one from the Alexandria database"}, "values": {"sites": {"La1": {"Vzz_1e21_V_per_m2": -5.5, "asymmetry": 0.39, "Vzz_axis": "along b", "isotope": "139La", "quadrupole_coupling_size_MHz": 27.4, "highest_NQR_line_MHz": 5.78}, "La2": {"Vzz_1e21_V_per_m2": 3.59, "asymmetry": 0.44, "Vzz_axis": "at 40° to its shortest bond (to Ni)", "isotope": "139La", "quadrupole_coupling_size_MHz": 17.9, "highest_NQR_line_MHz": 3.76}, "La3": {"Vzz_1e21_V_per_m2": -7.73, "asymmetry": 0.8, "Vzz_axis": "along b", "isotope": "139La", "quadrupole_coupling_size_MHz": 38.5, "highest_NQR_line_MHz": 7.69}, "Ni": {"Vzz_1e21_V_per_m2": 3.57, "asymmetry": 0.73, "isotope": "61Ni", "quadrupole_coupling_size_MHz": 14.0, "highest_NQR_line_MHz": 7.59}, "Zn": {"Vzz_1e21_V_per_m2": -1.2, "asymmetry": 0.39, "isotope": "67Zn", "quadrupole_coupling_size_MHz": 3.54, "highest_NQR_line_MHz": 1.03}}}, "ground_state": {"method": "r²SCAN", "program": "our DFT code", "energy_above_hull_meV_per_atom": 24, "magnetic_order": "none"}, "notes_on_the_results": {"notes": ["At Ni and Zn, a coarser mesh of k-points may change the gradient by up to a quarter, or by 0.04 × 10²¹ V/m² where it is small.", "Where the asymmetry is near 1, Vzz's sign and axis say little."]}, "run_times": {"this_property": ["Our DFT code, r²SCAN single point with electric field gradients, 2 runs (10 atoms): 33 s (720 k-points) and 65 s (1,701 k-points) on 16 vCPUs (AMD EPYC)."]}}